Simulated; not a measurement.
{"formula": "Rb2MoOBr5", "space_group": "I4mm", "property": "electric field gradients and quadrupole couplings", "method": {"name": "r²SCAN+U+rVV10 (U = 2.7 eV on Mo)", "program": "dft", "known_error": "In our tests on 74 crystals, none a known magnet or with a U, 83 quadrupole couplings lay typically 10% from the measured ones, but small ones can be far off, and in four salts with nearly degenerate d orbitals Fe's Mössbauer splittings were mostly 1.6 to 3 times too large."}, "notes": ["The gradients are for atoms at rest. Vzz is the tensor's principal value of largest size. A coupling is the size of eQVzz/h, for the isotope's tabulated quadrupole moment Q (Stone, IAEA, INDC(NDS)-0833, 2021). A site's number counts its element's sites in the structure's order.", "The gradients are those of the magnetic state, whose order, uneven filling of the orbitals or slight distortion can give a site a gradient or an asymmetry that the structure's symmetry forbids. Where it makes a site's atoms differ, the largest is given. An NQR line leaves out the hyperfine field of that order, which would split it.", "The remaining notes are on the crystal's structure and ground state.", "r²SCAN+U+rVV10 can choose the wrong magnetic order, or give one to a crystal that really has none.", "A U can give moments to a compound with one d electron that really has none, as it does the metal SrVO₃, and VO₂, whose ions really pair."], "caution": "The crystal's structure or ground state is in some doubt; see the notes after the results.", "structure": {"cell": {"a": 7.427, "c": 9.984}, "sites": [["Rb", "4b", 0, 0.5, 0], ["Mo", "2a", 0, 0, 0.2273], ["O", "2a", 0, 0, 0.0592], ["Br", "2a", 0, 0, 0.4983], ["Br", "8c", 0.2436, 0.2436, 0.2505]], "relaxed_in": "r²SCAN+U+rVV10 (U = 2.7 eV on Mo)", "starting_structure": "a guess, made by putting other elements into another crystal's structure, and relaxing or resizing it with learned potentials"}, "values": {"sites": {"Rb": {"Vzz_1e21_V_per_m2": 2.24, "asymmetry": 0.35, "isotope": "87Rb", "quadrupole_coupling_size_MHz": 7.23, "highest_NQR_line_MHz": 3.69}, "Mo": {"Vzz_1e21_V_per_m2": -3.64, "asymmetry": 0.0, "isotope": "95Mo", "quadrupole_coupling_size_MHz": 1.93, "highest_NQR_line_MHz": 0.58}, "O": {"Vzz_1e21_V_per_m2": -5.32, "asymmetry": 0.0, "isotope": "17O", "quadrupole_coupling_size_MHz": 3.29, "highest_NQR_line_MHz": 0.988}, "Br1": {"Vzz_1e21_V_per_m2": 12.6, "asymmetry": 0.0, "Vzz_axis": "along c (towards a neighbouring Mo)", "isotope": "79Br", "quadrupole_coupling_size_MHz": 94.2, "highest_NQR_line_MHz": 47.1}, "Br2": {"Vzz_1e21_V_per_m2": 29.7, "asymmetry": 0.02, "Vzz_axis": "towards a neighbouring Mo", "isotope": "79Br", "quadrupole_coupling_size_MHz": 222, "highest_NQR_line_MHz": 111}}}, "ground_state": {"method": "r²SCAN+U+rVV10", "program": "dft", "energy_above_hull_meV_per_atom": 13, "magnetic_order": "antiferromagnetic"}, "notes_on_the_results": {"notes": ["By Löwdin's projections, Br1's p orbital along the axis of Vzz holds 1.78 electrons, and the two across it 1.90 each on average; Br2's p orbital along the axis of Vzz holds 1.63 electrons, and the two across it 1.91 each on average. These counts move charge from anions to cations, so they compare only between sites with like neighbours, and to about 0.03 electron. In our tests such counts followed large changes of a gradient, but not always those of about 10%.", "The remaining notes are on the crystal's structure and ground state.", "The electrons with a U may settle in several states, and this is the lowest that a search found in this cell.", "The gap in r²SCAN+U+rVV10 may be too narrow, but a U on Mo or W can also open a gap in a crystal that is really a metal."]}, "run_times": {"this_property": ["r²SCAN+U+rVV10 single point with electric field gradients (18 atoms, 72 k-points, spin-polarised): 87 s on 16 vCPUs (Intel Xeon).", "r²SCAN+U+rVV10 single point (18 atoms, 72 k-points, spin-polarised): 99 s on 16 vCPUs (Intel Xeon).", "Together these used 50 vCPU-minutes."]}}